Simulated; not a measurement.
{"material": "amorphous Sn₆₃Ga₂₂Zn₁₅ oxide", "nominal_atomic_percent": {"Ga": 8.03, "O": 63.5, "Sn": 22.99, "Zn": 5.47}, "how_its_cells_were_made": "The learned potential PET-MAD-S 1.6 cooled 6 melts of about 100 atoms (starting temperature 3100 to 3500 K) at 68 to 77 K/ps, with its pressure corrected to DFT's, to 45% of their starting temperature, and then to 300 K in a few ps. VASP, in r²SCAN+rVV10 without spin, then relaxed each glass's atoms and volume at 0 K. Springs kept the hot anions from pairing. So fast a quench leaves more disorder than a real glass has, and the composition may really crystallise or unmix.", "cell": "Number 3 of 6. One cell's values scatter about the glass's.", "atoms_in_the_cell": {"Ga": 8, "O": 63, "Sn": 23, "Zn": 5}, "structure": {"method": "A learned potential's quench, last relaxed in r²SCAN+rVV10 by our DFT code.", "cubic_cell_side_angstrom": 10.737, "positions_angstrom": {"Ga": [[2.44, 5.34, 2.76], [8.72, 5.18, 10.43], [7.82, 2.45, 10.29], [9.43, 10.05, 8.03], [5.33, 2.73, 4.52], [3.15, 3.32, 6.97], [9.87, 7.36, 8.98], [1.27, 5.32, 10.58]], "O": [[6.93, 2.27, 8.55], [4.27, 4.53, 2.54], [5.06, 9.03, 0.58], [3.25, 6.56, 3.98], [9.91, 4.82, 5.8], [8.96, 6.77, 4.0], [9.68, 2.57, 7.53], [5.85, 9.54, 6.06], [6.65, 0.55, 3.13], [1.64, 3.64, 1.01], [8.41, 0.63, 9.92], [3.22, 0.97, 0.95], [10.35, 5.76, 0.64], [8.82, 9.69, 4.69], [2.38, 6.2, 1.08], [0.93, 6.77, 9.12], [8.39, 7.09, 10.19], [9.38, 3.36, 10.43], [4.2, 1.79, 3.43], [7.18, 4.14, 6.65], [0.19, 0.26, 7.8], [1.09, 4.06, 9.21], [6.66, 3.69, 3.68], [3.27, 9.91, 4.86], [4.1, 7.79, 6.59], [5.82, 0.85, 10.55], [0.23, 1.7, 4.88], [10.07, 8.43, 7.39], [2.41, 9.36, 7.81], [7.05, 2.7, 1.25], [4.48, 3.26, 0.37], [3.1, 5.38, 7.17], [3.67, 7.17, 9.41], [7.86, 5.37, 1.53], [8.43, 1.59, 4.85], [4.36, 3.21, 8.39], [8.11, 7.32, 6.4], [5.99, 6.27, 8.3], [0.48, 9.2, 4.59], [4.74, 0.27, 8.31], [1.45, 0.73, 3.01], [2.18, 3.61, 3.67], [9.3, 5.56, 8.57], [4.36, 3.84, 5.61], [2.18, 9.21, 10.62], [1.36, 7.27, 5.98], [2.95, 1.39, 6.37], [2.71, 8.68, 2.41], [0.44, 0.61, 0.12], [2.31, 1.45, 9.09], [6.91, 4.37, 10.08], [7.62, 9.35, 0.97], [7.97, 0.13, 7.23], [1.35, 3.52, 6.48], [6.69, 8.84, 8.76], [9.25, 0.97, 2.22], [5.44, 6.47, 0.76], [6.02, 6.4, 5.31], [0.68, 5.66, 3.43], [6.07, 1.55, 5.82], [10.62, 9.5, 2.01], [9.56, 3.7, 3.16], [10.05, 9.25, 9.67]], "Sn": [[6.64, 7.88, 10.64], [4.18, 5.84, 5.56], [10.33, 0.1, 3.73], [3.89, 10.24, 6.71], [7.09, 10.68, 4.97], [2.25, 8.27, 4.4], [2.47, 7.25, 7.85], [5.94, 4.53, 1.32], [6.65, 0.12, 8.87], [6.03, 4.33, 8.3], [6.24, 7.7, 6.94], [9.82, 7.93, 5.45], [7.98, 2.35, 2.97], [0.38, 3.76, 4.52], [1.4, 10.41, 9.22], [3.56, 7.71, 0.55], [9.37, 10.26, 0.63], [4.1, 1.7, 9.88], [1.8, 10.28, 1.52], [3.22, 2.77, 1.96], [10.56, 4.35, 7.69], [7.92, 2.29, 6.71], [9.62, 5.65, 2.5]], "Zn": [[0.81, 1.61, 6.72], [0.48, 2.59, 10.53], [6.0, 10.53, 1.49], [7.88, 5.57, 5.42], [2.67, 1.1, 4.45]]}}, "density": {"method": "The volume that VASP's r²SCAN+rVV10 gave after the learned potential's quench.", "known_error": "It was 4% from the measured density (root mean square) in 45 oxide glasses and dense films.", "g_per_cm3": 6.2}, "thermal_conductivity": {"method": "Calculated by the harmonic theory of Allen and Feldman, in r²SCAN+rVV10 without spin, by our plane-wave PAW DFT code. That relaxed the cell's atoms again at its volume, to 0.003 eV/Å, and found its force constants by perturbation theory, at 500 eV and Γ. They were interpolated to 4×4×4 wavevectors, with the long-ranged forces of the Born charges. A mode's diffusivity sums its couplings to the others by the heat flux, and we gave that sum's delta function a Gaussian's standard deviation of 1.1 meV, which is four spacings of the lower half of the modes. The modes have Bose–Einstein statistics, and the structure is frozen at every temperature. Anharmonicity, the long free paths of sound waves, any electrons' heat and a film's interfaces are left out.", "known_error": "It usually reads low, and it failed its check on films. For about 55 bulk oxide glasses at room temperature, it gave a median 0.8 of the measured value, and 0.65 to 1.1 for eight in ten. About a quarter of those were measured as diffusivities, which we multiplied by our own heat capacities. For 19 oxide and nitride films the median was 0.8 too, but that range was 0.5 to 1.6, and it predicted the changes between one laboratory's films no better than assuming none. In–Zn and In–Ga–Zn oxides read 0.45 to 0.75, and no oxide of Hf or Zr could be checked. Other temperatures are nearly unchecked, and the cold values can be much lower still, as Si₃N₄'s was at 100 K.", "cautions": ["Some of these results are doubtful; see the notes after them."], "at_300_k_w_per_m_k": 0.831, "along_x_y_and_z_at_300_k_w_per_m_k": [0.829, 0.848, 0.816], "by_temperature_w_per_m_k": {"100 K": 0.453, "150 K": 0.603, "200 K": 0.707, "250 K": 0.78, "300 K": 0.831, "400 K": 0.894, "500 K": 0.929, "600 K": 0.95}, "notes_on_the_results": {"cautions": ["In this cell, some interpolated modes away from Γ are imaginary, and are left out."]}}, "dielectric_response": {"method": "Perturbation theory in r²SCAN+rVV10 by our DFT code, on a shifted 2×2×2 mesh, with the ions' part from the harmonic modes at Γ. One soft mode can dominate that part in a cell.", "known_error": "These weren't themselves checked against measurements. In 356 oxide cells both constants were a median 2% above those of a method in VASP, whose static constant erred by about 25% against measured oxides. That one was 1.6 to 1.8 times too high for five of nine films with much La or Zr, and only 0.4 to 0.6 of the four highest measured constants, those of Nb₂O₅, SrTa₂O₆, LaLuO₃ and a bismuth borate.", "electronic_dielectric_constant": 4.18, "static_dielectric_constant": 17.4, "mean_born_charges_e": {"Ga": 3.14, "O": -2.06, "Sn": 4.07, "Zn": 2.25}}, "run_times": ["r²SCAN+rVV10 relaxation, perturbation theory with a field and Allen–Feldman sums in our DFT code (99 atoms): 660 s on 16 vCPUs (AMD EPYC)."]}